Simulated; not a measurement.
{"formula": "CsVCl3", "space_group": "P6_3/mmc", "property": "altermagnetism and spin splitting", "method": {"name": "r²SCAN+U+rVV10 (U = 1 eV on V)", "program": "dft", "known_error": "Its classing of a given order agreed with a second analysis for all 137 antiferromagnets in our tests, so it is as sure as the calculated order and structure."}, "notes": ["The remaining notes are on the crystal's structure and ground state.", "In our tests on five chlorides and bromides, the gap in r²SCAN with a U was up to 1.5 eV too narrow.", "r²SCAN+U+rVV10 can choose the wrong magnetic order, or give one to a crystal that really has none."], "caution": "Some of these results are doubtful; see the notes after them.", "structure": {"cell": {"a": 7.182, "c": 6.005}, "sites": [["Cs", "2c", "1/3", "2/3", 0.25], ["V", "2a", 0, 0, 0], ["Cl", "6h", 0.8404, 0.6808, 0.25]], "relaxed_in": "r²SCAN+U+rVV10 (U = 1 eV on V)", "starting_structure": "a measured one from the Crystallography Open Database"}, "values": {"is_altermagnet": false, "largest_spin_moment_within_a_sphere_μB": 2.44, "best_other_order_less_best_altermagnet_meV_per_magnetic_atom": -0.4}, "measured": ["Measured: ordered moment 1.9 μB (CsNiCl3 type, single crystal, for V, extrapolated to 0 K).", "Measured: ordered moment 1.97 μB (for V, extrapolated to 0 K, by neutron scattering).", "Measured: ordered moment 1.97 μB (for V, neutron diffraction)."], "ground_state": {"method": "r²SCAN+U+rVV10", "program": "dft", "energy_above_hull_meV_per_atom": 0, "magnetic_order": "antiferromagnetic"}, "notes_on_the_results": {"notes": ["In the calculated order, spins are opposed in all of the V–V pairs at 3.00 Å. The real crystal's pattern can be another.", "It isn't an altermagnet, since a translation takes one spin's atoms to the other's, which makes the two spins' bands the same at every k-point. Of the orders that were searched, the best altermagnet lies within 0.5 meV per V of it, which is too close to rank. That compares the best order of each sort on the structure and k-points of the search's rougher runs, and so leaves out what each gains by relaxing. The two oppose about the same shares of the near pairs of spins, so a list of orders by those shares may show them as one.", "The remaining notes are on the crystal's structure and ground state.", "An estimate puts this formula's other structure higher. It rests on a stored DFT result in the DFT code's r²SCAN+U, shifted by a fit to the scale of the DFT code's r²SCAN+U+rVV10. Only the shift depends on a structure that a learned potential relaxed."]}}